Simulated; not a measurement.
{"formula": "Fe2P5O15", "space_group": "Pc", "property": "electric field gradients and quadrupole couplings", "method": {"name": "r²SCAN+U (U = 2.5 eV on Fe)", "program": "dft", "known_error": "In our tests on 74 crystals, none a known magnet or with a U, 83 quadrupole couplings lay typically 10% from the measured ones, but small ones can be far off, and in four salts with nearly degenerate d orbitals Fe's Mössbauer splittings were mostly 1.6 to 3 times too large."}, "notes": ["The gradients are for atoms at rest. Vzz is the tensor's principal value of largest size. A coupling is the size of eQVzz/h, for the isotope's tabulated quadrupole moment Q (Stone, IAEA, INDC(NDS)-0833, 2021). A site's number counts its element's sites in the structure's order.", "The gradients are those of the magnetic state, whose order, uneven filling of the orbitals or slight distortion can give a site a gradient or an asymmetry that the structure's symmetry forbids. Where it makes a site's atoms differ, the largest is given. An NQR line leaves out the hyperfine field of that order, which would split it.", "The remaining notes are on the crystal's structure and ground state.", "In our tests on oxides, the gap in r²SCAN with a U missed measured ones by 0.5 eV on average, and was about as often too wide as too narrow.", "r²SCAN+U can choose the wrong magnetic order, or give one to a crystal that really has none."], "caution": "Some of these results are doubtful; see the notes after them.", "structure": {"cell": {"a": 5.257, "b": 8.056, "c": 13.409, "beta": 106.85}, "sites": [["Fe", "2a", 0, 0.2091, 0], ["Fe", "2a", 0.1402, 0.2146, 0.4382], ["P", "2a", 0.0694, 0.4339, 0.2231], ["P", "2a", 0.4262, 0.3196, 0.8608], ["P", "2a", 0.5779, 0.0249, 0.3244], ["P", "2a", 0.563, -0.008, 0.6069], ["P", "2a", 0.7194, 0.3261, 0.5777], ["O", "2a", 0.133, 0.3284, 0.1436], ["O", "2a", 0.2184, 0.2873, 0.9129], ["O", "2a", 0.3062, 0.4363, 0.7615], ["O", "2a", 0.2756, 0.0311, 0.5511], ["O", "2a", 0.4013, 0.1275, 0.3678], ["O", "2a", 0.4585, 0.1536, 0.7963], ["O", "2a", 0.4355, 0.3602, 0.5194], ["O", "2a", 0.5693, 0.0947, 0.213], ["O", "2a", 0.6949, 0.3773, 0.919], ["O", "2a", 0.7256, 0.1587, 0.644], ["O", "2a", 0.7045, 0.1134, 0.0509], ["O", "2a", 0.8119, 0.4537, 0.6702], ["O", "2a", 0.8685, 0.0194, 0.3856], ["O", "2a", 0.9178, 0.3097, 0.5186], ["O", "2a", 1.0065, 0.3567, 0.3153]], "relaxed_in": "r²SCAN+U (U = 2.5 eV on Fe)", "starting_structure": "a calculated one from the Materials Project"}, "values": {"sites": {"Fe1": {"Vzz_1e21_V_per_m2": 14.6, "asymmetry": 0.41}, "Fe2": {"Vzz_1e21_V_per_m2": -2.01, "asymmetry": 0.93}, "P1": {"Vzz_1e21_V_per_m2": -7.29, "asymmetry": 0.66}, "P2": {"Vzz_1e21_V_per_m2": -8.73, "asymmetry": 0.45}, "P3": {"Vzz_1e21_V_per_m2": -5.6, "asymmetry": 0.76}, "P4": {"Vzz_1e21_V_per_m2": -6.45, "asymmetry": 0.61}, "P5": {"Vzz_1e21_V_per_m2": -6.17, "asymmetry": 0.65}, "O1": {"Vzz_1e21_V_per_m2": 9.63, "asymmetry": 0.04, "Vzz_axis": "towards a neighbouring P", "isotope": "17O", "quadrupole_coupling_size_MHz": 5.96, "highest_NQR_line_MHz": 1.79}, "O2": {"Vzz_1e21_V_per_m2": 10.0, "asymmetry": 0.1, "Vzz_axis": "towards a neighbouring P", "isotope": "17O", "quadrupole_coupling_size_MHz": 6.21, "highest_NQR_line_MHz": 1.86}, "O3": {"Vzz_1e21_V_per_m2": 14.3, "asymmetry": 0.25, "Vzz_axis": "at 20° to its shortest bond (to P)", "isotope": "17O", "quadrupole_coupling_size_MHz": 8.86, "highest_NQR_line_MHz": 2.63}, "O4": {"Vzz_1e21_V_per_m2": 8.3, "asymmetry": 0.71, "Vzz_axis": "towards a neighbouring P", "isotope": "17O", "quadrupole_coupling_size_MHz": 5.14, "highest_NQR_line_MHz": 1.42}, "O5": {"Vzz_1e21_V_per_m2": 10.3, "asymmetry": 0.11, "Vzz_axis": "towards a neighbouring P", "isotope": "17O", "quadrupole_coupling_size_MHz": 6.37, "highest_NQR_line_MHz": 1.91}, "O6": {"Vzz_1e21_V_per_m2": 13.8, "asymmetry": 0.47, "Vzz_axis": "at 20° to its shortest bond (to P)", "isotope": "17O", "quadrupole_coupling_size_MHz": 8.57, "highest_NQR_line_MHz": 2.47}, "O7": {"Vzz_1e21_V_per_m2": 9.71, "asymmetry": 0.38, "Vzz_axis": "at 12° to its shortest bond (to P)", "isotope": "17O", "quadrupole_coupling_size_MHz": 6.01, "highest_NQR_line_MHz": 1.76}, "O8": {"Vzz_1e21_V_per_m2": 13.9, "asymmetry": 0.43, "Vzz_axis": "along c", "isotope": "17O", "quadrupole_coupling_size_MHz": 8.58, "highest_NQR_line_MHz": 2.49}, "O9": {"Vzz_1e21_V_per_m2": 8.56, "asymmetry": 0.33, "Vzz_axis": "towards a neighbouring P", "isotope": "17O", "quadrupole_coupling_size_MHz": 5.3, "highest_NQR_line_MHz": 1.56}, "O10": {"Vzz_1e21_V_per_m2": 13.1, "asymmetry": 0.61, "Vzz_axis": "at 26° to its shortest bond (to P)", "isotope": "17O", "quadrupole_coupling_size_MHz": 8.1, "highest_NQR_line_MHz": 2.28}, "O11": {"Vzz_1e21_V_per_m2": 9.22, "asymmetry": 0.07, "Vzz_axis": "towards a neighbouring P", "isotope": "17O", "quadrupole_coupling_size_MHz": 5.71, "highest_NQR_line_MHz": 1.71}, "O12": {"Vzz_1e21_V_per_m2": 14.4, "asymmetry": 0.26, "Vzz_axis": "at 20° to its shortest bond (to P)", "isotope": "17O", "quadrupole_coupling_size_MHz": 8.93, "highest_NQR_line_MHz": 2.64}, "O13": {"Vzz_1e21_V_per_m2": 8.95, "asymmetry": 0.69, "Vzz_axis": "towards a neighbouring P", "isotope": "17O", "quadrupole_coupling_size_MHz": 5.54, "highest_NQR_line_MHz": 1.54}, "O14": {"Vzz_1e21_V_per_m2": 10.6, "asymmetry": 0.11, "Vzz_axis": "towards a neighbouring P", "isotope": "17O", "quadrupole_coupling_size_MHz": 6.56, "highest_NQR_line_MHz": 1.96}, "O15": {"Vzz_1e21_V_per_m2": 10.6, "asymmetry": 0.14, "Vzz_axis": "towards a neighbouring P", "isotope": "17O", "quadrupole_coupling_size_MHz": 6.54, "highest_NQR_line_MHz": 1.95}}}, "ground_state": {"method": "r²SCAN+U", "program": "dft", "energy_above_hull_meV_per_atom": 28, "magnetic_order": "ferrimagnetic", "kind_of_order_is_decided_in_this_method": false}, "notes_on_the_results": {"notes": ["By Löwdin's projections, O12's p orbital along the axis of Vzz holds 1.47 electrons, and the two across it 1.81 each on average; O3's p orbital along the axis of Vzz holds 1.47 electrons, and the two across it 1.81 each on average; O8's p orbital along the axis of Vzz holds 1.47 electrons, and the two across it 1.81 each on average. These counts move charge from anions to cations, so they compare only between sites with like neighbours, and to about 0.03 electron. In our tests such counts followed large changes of a gradient, but not always those of about 10%.", "Where the asymmetry is near 1, Vzz's sign and axis say little.", "The remaining notes are on the crystal's structure and ground state.", "The crystal's relaxation moved far from the starting structure.", "The magnetic order is undecided, since the lowest states are too close to rank with confidence.", "The electrons with a U may settle in several states, and this is the lowest that a search found in this cell."]}, "run_times": {"this_property": ["r²SCAN+U single point with electric field gradients (44 atoms, 96 k-points, spin-polarised): 2.3 min on 16 vCPUs (AMD EPYC).", "r²SCAN+U single point (44 atoms, 96 k-points, spin-polarised): 2.9 min on 16 vCPUs (AMD EPYC).", "Together these used 82 vCPU-minutes."]}}